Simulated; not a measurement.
{"formula": "In6PuO12", "space_group": "R-3", "property": "Bader charges", "method": {"name": "r²SCAN+U (U = 1 eV on Pu), with Bader's analysis of the density", "program": "our DFT code", "known_error": "In our tests on over 100 crystals, our DFT code's and VASP's mean charges of an element differed by 0.01 e in the median, and by about 0.3 e at most, in perchlorates, where our DFT code's match a calculation with all the electrons."}, "notes": ["Sites are numbered by element in the order of the structure's list, and are given only where an element's atoms differ by 0.05 e or more.", "A Bader charge is not an oxidation state: in a salt it's usually smaller, and in an alloy it also counts how the atoms share the space.", "Our own script averages the atoms' charges, and gives any maximum of the density on a bond between two like atoms of a non-metal or metalloid to those atoms.", "The values leave out spin–orbit coupling.", "The remaining notes are on the crystal's structure and ground state.", "r²SCAN+U can choose the wrong magnetic order, or give one to a crystal that really has none."], "caution": "The crystal's structure or ground state is in some doubt; see the notes after the results.", "structure": {"cell": {"a": 9.654, "c": 9.042}, "sites": [["In", "18f", 0.0285, 0.2459, 0.6404], ["Pu", "3a", 0, 0, 0], ["O", "18f", 0.0149, 0.1881, 0.878], ["O", "18f", 0.0182, 0.2156, 0.3927]], "relaxed_in": "r²SCAN+U (U = 1 eV on Pu)", "starting_structure": "a calculated one from the Alexandria database"}, "values": {"mean_charges_e": {"In": 1.99, "Pu": 2.71, "O": -1.22}, "charges_of_unlike_sites_e": {"O1": -1.16, "O2": -1.28}, "mean_basin_volumes_Å3": {"In": 12.0, "Pu": 13.8, "O": 13.1}}, "ground_state": {"method": "r²SCAN+U", "program": "our DFT code", "energy_above_hull_meV_per_atom": 67, "magnetic_order": "ferromagnetic", "kind_of_order_is_decided_in_this_method": false}, "notes_on_the_results": {"notes": ["The remaining notes are on the crystal's structure and ground state.", "The ground state's moments on plutonium are the spins alone, without the orbital moments that spin–orbit coupling brings. The real moments on plutonium, and their order, may be quite different, or they may vanish.", "The magnetic order is undecided, since the lowest states are too close to rank with confidence.", "The gap depends on the order: in r²SCAN+U and on the same k-points, another state, with opposed spins and no net moment, has a gap that is 0.09 eV wider.", "An order of the f orbitals shifts atoms by up to 0.02 Å, which is averaged out in the structure that is given."]}, "run_times": {"this_property": ["Our DFT code, r²SCAN+U single point with Bader charges (19 atoms, 168 k-points, spin-polarised): 86 s on 16 vCPUs (Intel Xeon)."]}}